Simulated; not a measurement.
{"formula": "Sr2CaMoN4", "space_group": "Pmn2_1", "property": "band gap under pressure", "method": {"name": "r²SCAN, from cells of slightly less and more volume with the shape and atoms relaxed, at 0 K", "program": "dft", "known_error": "In our tests of r²SCAN on nine mostly stiff crystals without moments, the gap's dE/d ln V was on average 1.0 eV from the measured one and its dE/dP 7 meV per GPa, though a soft crystal's error per GPa can be many times that."}, "notes": ["The remaining notes are on the crystal's structure and ground state.", "The gap in r²SCAN is typically 20 to 30% too narrow, by our tests."], "caution": "Some of these results are doubtful; see the notes after them.", "values": {"gap_slope_with_pressure_meV_per_GPa": 26.9, "gap_slope_with_log_volume_eV": -1.97, "least_direct_gap_slope_with_log_volume_eV": -1.01, "hydrostatic_bulk_modulus_GPa": 73.3}, "structure": {"cell": {"a": 7.679, "b": 6.891, "c": 5.567}, "sites": [["Sr", "4b", 0.2437, 0.1753, 0], ["Ca", "2a", 0, 0.3581, 0.4923], ["Mo", "2a", 0, 0.6703, 0.9641], ["N", "2a", 0, 0.411, 0.0662], ["N", "2a", 0, 0.6623, 0.6357], ["N", "4b", 0.2098, 0.8035, 0.0379]], "relaxed_in": "r²SCAN", "starting_structure": "a calculated one from the Alexandria database"}, "ground_state": {"method": "r²SCAN", "program": "dft", "energy_above_hull_meV_per_atom": 67, "band_gap_eV": 2.44, "magnetic_order": "none"}, "notes_on_the_results": {"notes": ["With 2% less and more volume (steps of 0.02 in ln V), and the shape and atoms relaxed, the pressure changes by +1.50 and −1.43 GPa, which is a bulk modulus of 73.3 GPa. Each 1% of volume changes a by 0.27%, b by −0.02% and c by 0.75%.", "The r²SCAN gap changes by +39 meV when squeezed and by −40 meV when stretched, so dE/d ln V is −1.97 eV and dE/dP is 26.9 meV per GPa.", "The least direct gap changes by +19 meV when squeezed and by −22 meV when stretched, so its dE/d ln V is −1.01 eV and its dE/dP is 13.7 meV per GPa.", "In this method a strain lowers the structure's energy, so it is mechanically unstable, and these results are for it with its symmetry kept."]}, "run_times": {"this_property": ["r²SCAN relaxation in a fixed cell, 6 runs (16 atoms, 144 k-points): from 13 s (3 steps) to 28 s (5 steps) on 16 vCPUs (AMD EPYC), summing to 2.1 min.", "r²SCAN single point with band energies, 3 runs (16 atoms, 36 k-points, bands at 50 k-points): 7 to 15 s each on 16 vCPUs, summing to 33 s.", "Together these used 42 vCPU-minutes."]}}